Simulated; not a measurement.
{"formula": "C24H20BNa", "space_group": "I-42m", "property": "lattice thermal conductivity", "of": {"temperature_K": 300}, "method": {"name": "the phonons' Boltzmann equation by relaxation times, with three-phonon and isotope scattering, and wave-like tunnelling between branches, on forces from r²SCAN+rVV10", "program": "The DFT code and phono3py 4.13, with our own scripts for the force constants", "known_error": "In our tests near 300 K, some in PBEsol, crystals that were too anharmonic for this method or had imaginary modes came out at 0.3 to 4 times the measured value."}, "notes": ["Hydrogen's zero-point motion is large, and its effect on the force constants is left out. An element's sites are numbered in the order in which the structure lists them.", "The remaining notes are on the crystal's structure and ground state.", "The gap in r²SCAN+rVV10 is typically 20 to 30% too narrow, by our tests."], "caution": "Some of these results are doubtful; see the notes after them.", "values": {"conductivity_W_per_m_K": null}, "structure": {"cell": {"a": 11.332, "c": 7.126}, "sites": [["Na", "2a", 0, 0, 0], ["B", "2b", 0, 0, 0.5], ["C", "8i", 0.0804, 0.0804, 0.3584], ["C", "8i", 0.2149, 0.2149, 0.0976], ["C", "16j", 0.0402, 0.1891, 0.2876], ["C", "16j", 0.1063, 0.2557, 0.1613], ["H", "8i", 0.2337, 0.2337, 0.499], ["H", "16j", 0.0445, 0.2231, 0.6661], ["H", "16j", 0.0732, 0.3401, 0.1123]], "relaxed_in": "r²SCAN+rVV10", "starting_structure": "a measured one from the Crystallography Open Database"}, "ground_state": {"method": "r²SCAN+rVV10", "program": "dft", "energy_above_hull_meV_per_atom": 142, "magnetic_order": "none"}, "notes_on_the_results": {"notes": ["The conductivity isn't settled, since the fitted force constants give imaginary phonons, among them one of 22i cm⁻¹ at Γ, with 84% of its kinetic energy on C (40% on C4 and 31% on C3) and 16% on H, so the crystal may be unstable at 0 K in this method, though the error from the fit or the k-points can be as large in a soft mode.", "With the imaginary modes simply left out, phono3py gives 1.8 W/(m K) at 300 K, as a mean over directions, with principal values from 1.2 to 2.0. That is by relaxation times and tunnelling, and without four-phonon scattering. It may be far off, and counts as no value. In our test in DFT, five real crystals with modes of up to 110i cm⁻¹ came out at 0.3 to 1.9 times their measured conductivities.", "Its harmonic spectrum, by frozen waves, leaves it unsettled whether any mode is imaginary. The lowest came out at 30i cm⁻¹ at Γ.", "The remaining notes are on the crystal's structure and ground state.", "Its volume ends 7% smaller than in the measured structure from which it began. The calculation leaves out thermal and zero-point expansion."]}, "run_times": {"this_property": ["Drawing of randomly displaced supercells: 5 s on 4 vCPUs (AMD EPYC).", "r²SCAN+rVV10 single point, 40 runs: from 7 s (138 atoms, 4 k-points) to 35 s (230 atoms, 2×2×2 k-mesh) on 16 vCPUs (AMD EPYC), summing to 11 min.", "r²SCAN DFPT permittivity and Born charges with their ground state (46 atoms, 24 k-points, further k-points of its own for the field's response): 15 s on 16 vCPUs (AMD EPYC).", "phono3py, harmonic phonons, after a fit of force constants to given forces (46 atoms, 90 q-points): 2.7 min on 16 vCPUs (AMD EPYC).", "phono3py, phonon Boltzmann transport by relaxation times with three-phonon scattering, after a fit of force constants to given forces (46 atoms, 90 q-points): 6.8 min on 16 vCPUs (AMD EPYC).", "Together these used 5.5 vCPU-hours."]}}